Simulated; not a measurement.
{"formula": "Ca5NbN5", "space_group": "Cm", "property": "Pockels effect", "method": {"name": "r²SCAN perturbation theory for χ⁽²⁾, the Raman tensors, the Born charges and the vibrations at Γ, in a clamped cell at 0 K and at low optical frequency", "program": "The DFT code, with our own scripts for combining those by Veithen, Gonze and Ghosez's formula", "known_error": "In our tests on three crystals whose gaps in r²SCAN are under 1.5 eV, CdSe's r was 0.9 times the measured one, GaAs's 1.4 times, and CuCl's had the wrong sign."}, "notes": ["r is in Voigt's notation, with x along a, y along b and z normal to both. Symmetry gives the entries that aren't listed, and all change sign in the inverted crystal.", "Each largest value is over all polarisations of the light and directions of the field. The field's sense, which isn't given, is the one that makes r positive, and its parts' signs follow that.", "A field E changes the refractive index n by −n³rE/2.", "The electrons' and the ions' parts are given for the six largest entries only."], "values": {"largest_r_pm_per_V": 7.35, "largest_n3r_pm_per_V": 113, "largest_n3r_over_the_permittivity_along_the_field_pm_per_V": 7.52, "of_the_largest_r": {"light_polarised": "at θ = 13° from z and φ = 0° from x", "field": "at θ = 8° from z and φ = 0° from x", "electrons_part_pm_per_V": 4.67, "ions_part_pm_per_V": 2.69, "clamped_permittivity_along_the_field": 15.0, "vibrations_that_give_most": [{"frequency_cm-1": 313, "part_pm_per_V": -1.97, "kinetic_energy": "59% on Ca and 36% on N"}, {"frequency_cm-1": 465, "part_pm_per_V": 1.16, "kinetic_energy": "90% on N"}]}, "r_pm_per_V": {"r33": 6.63, "r53": 2.49, "r13": -2.3, "r31": 1.78, "r51": -1.53, "r11": 1.38, "r23": -1.13, "r42": -1.12, "r21": 0.47, "r62": -0.36}, "electrons_parts_pm_per_V": {"r33": 3.92, "r53": 2.1, "r13": -1.74, "r31": 1.8, "r51": -1.57, "r11": 1.01}, "ions_parts_pm_per_V": {"r33": 2.71, "r53": 0.39, "r13": -0.56, "r31": -0.02, "r51": 0.03, "r11": 0.37}, "refractive_indices_for_light_polarised": {"at θ = 83° from z and φ = 0° from x": 2.359, "along b": 2.37, "at θ = 7° from z and φ = 180° from x": 2.502}}, "structure": {"cell": {"a": 11.963, "b": 6.936, "c": 8.788, "beta": 100.24}, "sites": [["Ca", "2a", 0, 0, 0], ["Ca", "2a", 0.0966, 0, 0.6746], ["Ca", "2a", 0.3665, 0, 0.3343], ["Ca", "2a", 0.5064, 0, 0.0434], ["Ca", "4b", 0.1226, 0.2413, 0.3493], ["Ca", "4b", 0.2376, 0.2552, 0.0173], ["Ca", "4b", 0.3622, 0.261, 0.6572], ["Nb", "2a", 0.6081, 0, 0.7299], ["Nb", "2a", 0.871, 0, 0.2797], ["N", "2a", 0.1835, 0, 0.1551], ["N", "2a", 0.2468, 0, 0.541], ["N", "2a", 0.5573, 0, 0.5103], ["N", "2a", 0.7035, 0, 0.2029], ["N", "2a", 0.7745, 0, 0.8067], ["N", "2a", 0.9256, 0, 0.4987], ["N", "4b", 0.0487, 0.2764, 0.833], ["N", "4b", 0.4276, 0.2741, 0.1816]], "relaxed_in": "r²SCAN", "starting_structure": "a calculated one from the Materials Project"}, "ground_state": {"method": "r²SCAN", "program": "dft", "energy_above_hull_meV_per_atom": 18, "magnetic_order": "none"}, "notes_on_the_results": {"notes": ["The electrons' response keeps r²SCAN's own gap, which is about 1.0 eV on its k-mesh, though a mesh can miss the band edges. The cell is clamped, as above its acoustic resonances, so the part that a piezoelectric strain adds is left out.", "The product n³r is largest for about the same light and field as r.", "The ratio of n³r to the clamped permittivity along the field is largest for about the same light and field as r.", "The remaining notes are on the crystal's structure and ground state.", "The crystal lies 18 meV per atom above another structure of this formula, one built by analogy with a form of Sr₅NbN₅, in space group Pbcm.", "At its size, the gap in r²SCAN is typically 20 to 40% too narrow, by our tests, and can be under half the real one."]}, "run_times": {"this_property": ["r²SCAN DFPT Raman tensors and χ⁽²⁾ with their ground state (22 atoms, 48 k-points, 100-point k-mesh for the density and further k-points of its own for the field's response): 3.4 min on 16 vCPUs (AMD EPYC).", "r²SCAN DFPT Γ-point phonons, permittivity and Born charges with their ground state (22 atoms, 72 k-points, further k-points of its own for the field's response): 4.1 min on 16 vCPUs (Intel Xeon).", "Together these used 2.0 vCPU-hours."]}}